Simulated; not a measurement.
{"formula": "Rb3Sb2Br9", "space_group": "P2_1/c", "property": "electric field gradients and quadrupole couplings", "method": {"name": "r²SCAN+rVV10", "program": "dft", "known_error": "In our tests on 74 crystals, 83 quadrupole couplings of various elements lay typically 10% from the measured ones, and within 25% four times in five, though small ones can be far off."}, "notes": ["The gradients are for atoms at rest. Vzz is the tensor's principal value of largest size. A coupling is the size of eQVzz/h, for the isotope's tabulated quadrupole moment Q (Stone, IAEA, INDC(NDS)-0833, 2021). A site's number counts its element's sites in the structure's order.", "Spin–orbit coupling is left out, which can move the gradients at and beside Sb. In our tests it moved some heavy elements' by next to nothing, and Bi's in Bi₂Se₃ by over half.", "The remaining notes are on the crystal's structure and ground state.", "The gap of a halide in r²SCAN+rVV10 is typically 25 to 35% too narrow, by our tests.", "With spin–orbit coupling a gap in r²SCAN+rVV10 is usually too narrow, so it needn't be nearer the real one than the gap without."], "caution": "Some of these results are doubtful; see the notes after them.", "structure": {"cell": {"a": 13.601, "b": 7.556, "c": 23.527, "beta": 124.83}, "sites": [["Rb", "4e", 0.0469, 0.0262, 0.3969], ["Rb", "4e", 0.3062, 0.5216, 0.7758], ["Rb", "4e", 0.38, 0.0182, 0.0639], ["Sb", "4e", 0.1761, 0.5071, 0.3429], ["Sb", "4e", 0.3179, 0.5065, 0.1547], ["Br", "4e", 0.0529, 0.6781, 0.7563], ["Br", "4e", 0.0935, 0.5642, 0.4204], ["Br", "4e", 0.1427, 0.1987, 0.5588], ["Br", "4e", 0.1841, 0.7009, 0.6086], ["Br", "4e", 0.2428, 0.0735, 0.7465], ["Br", "4e", 0.2942, 0.2148, 0.4132], ["Br", "4e", 0.3711, 0.7068, 0.4227], ["Br", "4e", 0.4028, 0.5566, 0.0774], ["Br", "4e", 0.477, 0.1942, 0.2207]], "relaxed_in": "r²SCAN+rVV10", "starting_structure": "a calculated one from the Materials Project"}, "values": {"sites": {"Rb1": {"Vzz_1e21_V_per_m2": 1.37, "asymmetry": 0.38, "isotope": "87Rb", "quadrupole_coupling_size_MHz": 4.41, "highest_NQR_line_MHz": 2.26}, "Rb2": {"Vzz_1e21_V_per_m2": -0.95, "asymmetry": 0.86, "isotope": "87Rb", "quadrupole_coupling_size_MHz": 3.06, "highest_NQR_line_MHz": 1.71}, "Rb3": {"Vzz_1e21_V_per_m2": 1.66, "asymmetry": 0.7, "isotope": "87Rb", "quadrupole_coupling_size_MHz": 5.36, "highest_NQR_line_MHz": 2.9}, "Sb1": {"Vzz_1e21_V_per_m2": -4.77, "asymmetry": 0.2, "isotope": "121Sb", "quadrupole_coupling_size_MHz": 62.6, "highest_NQR_line_MHz": 18.6}, "Sb2": {"Vzz_1e21_V_per_m2": -4.56, "asymmetry": 0.21, "isotope": "121Sb", "quadrupole_coupling_size_MHz": 59.8, "highest_NQR_line_MHz": 17.8}, "Br1": {"Vzz_1e21_V_per_m2": 23.4, "asymmetry": 0.04, "Vzz_axis": "at 18° to its shortest bond (to Sb)", "isotope": "79Br", "quadrupole_coupling_size_MHz": 175, "highest_NQR_line_MHz": 87.5}, "Br2": {"Vzz_1e21_V_per_m2": 32.2, "asymmetry": 0.08, "Vzz_axis": "towards a neighbouring Sb", "isotope": "79Br", "quadrupole_coupling_size_MHz": 240, "highest_NQR_line_MHz": 120}, "Br3": {"Vzz_1e21_V_per_m2": 33.4, "asymmetry": 0.1, "Vzz_axis": "towards a neighbouring Sb", "isotope": "79Br", "quadrupole_coupling_size_MHz": 249, "highest_NQR_line_MHz": 125}, "Br4": {"Vzz_1e21_V_per_m2": 31.6, "asymmetry": 0.08, "Vzz_axis": "towards a neighbouring Sb", "isotope": "79Br", "quadrupole_coupling_size_MHz": 236, "highest_NQR_line_MHz": 118}, "Br5": {"Vzz_1e21_V_per_m2": 25.1, "asymmetry": 0.13, "Vzz_axis": "towards a neighbouring Sb", "isotope": "79Br", "quadrupole_coupling_size_MHz": 187, "highest_NQR_line_MHz": 93.8}, "Br6": {"Vzz_1e21_V_per_m2": 31.2, "asymmetry": 0.05, "Vzz_axis": "towards a neighbouring Sb", "isotope": "79Br", "quadrupole_coupling_size_MHz": 233, "highest_NQR_line_MHz": 116}, "Br7": {"Vzz_1e21_V_per_m2": 31.9, "asymmetry": 0.09, "Vzz_axis": "towards a neighbouring Sb", "isotope": "79Br", "quadrupole_coupling_size_MHz": 238, "highest_NQR_line_MHz": 119}, "Br8": {"Vzz_1e21_V_per_m2": 30.2, "asymmetry": 0.04, "Vzz_axis": "towards a neighbouring Sb", "isotope": "79Br", "quadrupole_coupling_size_MHz": 226, "highest_NQR_line_MHz": 113}, "Br9": {"Vzz_1e21_V_per_m2": 22.5, "asymmetry": 0.03, "Vzz_axis": "towards a neighbouring Sb", "isotope": "79Br", "quadrupole_coupling_size_MHz": 168, "highest_NQR_line_MHz": 84.1}}}, "ground_state": {"method": "r²SCAN+rVV10", "program": "dft", "energy_above_hull_meV_per_atom": 0, "magnetic_order": "none"}, "notes_on_the_results": {"notes": ["By Löwdin's projections, Br2's p orbital along the axis of Vzz holds 1.58 electrons, and the two across it 1.93 each on average; Br3's p orbital along the axis of Vzz holds 1.57 electrons, and the two across it 1.93 each on average; Br7's p orbital along the axis of Vzz holds 1.59 electrons, and the two across it 1.93 each on average. These counts move charge from anions to cations, so they compare only between sites with like neighbours, and to about 0.03 electron. In our tests such counts followed large changes of a gradient, but not always those of about 10%.", "Where the asymmetry is near 1, Vzz's sign and axis say little.", "The remaining notes are on the crystal's structure and ground state.", "The ground state's band edges weren't searched for again with spin–orbit coupling, so its gap with that may be too wide."]}, "run_times": {"this_property": ["r²SCAN+rVV10 single point with electric field gradients (56 atoms, 24 k-points): 39 s on 16 vCPUs (AMD EPYC).", "r²SCAN+rVV10 single point (56 atoms, 24 k-points): 66 s on 16 vCPUs (AMD EPYC).", "Together these used 28 vCPU-minutes."]}}